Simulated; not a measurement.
{"subject": "Diffusion of S in place of Ru, with one Ru vacancy, along the coincidence interface of RuAl(110) with O-terminated α-quartz SiO2(0001)", "series": ["Vacancies, alone or with a guest, diffusing along the coincidence interface of RuAl(110) with O-terminated α-quartz SiO2(0001), in which the moving element changes", "Diffusion of S in place of Ru, with one Ru vacancy, along interfaces of RuAl (CsCl type), in which the liner or cap changes"], "method": "Plane-wave PAW r²SCAN, at a cutoff of 540 eV, with no spin–orbit coupling, zero-point energy, tunnelling or entropy. The periodic cell has 234 sites and one defect, 8.4 Å from its images. Its size is fixed, as are the atoms at its second interface, 13.8 Å away through the RuAl and 10.7 Å on the other side. The perfect crystal's cell has 128 sites, and meshes that are about as dense. The perfect crystal's lowest form was also relaxed in r²SCAN in a cell of 432 sites. That changes its lowest energy by -0.22 eV in r²SCAN, and the segregation energies count from there. PBEsol and RPBE take r²SCAN's change. The perfect crystal's barriers are still the smaller cell's. A learned potential proposed the defect's forms and the hops between them, some of several atoms at once, from 4.5 Å into the RuAl, where heights are negative, to 1.0 Å beyond the interface. The guest wasn't tried on the sites of the SiO2 or inside that, where it may lie lower. An optimiser of ours then relaxed on r²SCAN's forces the forms that might be lowest, and the forms and saddles of the lowest routes, aiming at 0.03 eV/Å, on 3 k-points and with a Gaussian smearing of 0.25 eV. Those runs had no spin. It passed by those of the host's hops that the potential, corrected by the case's DFT results, put about 0.3 eV or more under their route's top. For some lesser hop it found only a path that stays under the route's top, and no saddle. Hops in which atoms pass from site to site in a ring round the cell, or that take an antisite about half its width from the rest of the defect, were left out. Each relaxed hop was traced from end to end, in steps that move no atom by more than about 1 Å, so a short one may have no points but its ends and its top. No frequencies were calculated. Each energy is a single point on 19 k-points, with a search for lower electronic states, extrapolated from a smearing of 0.15 eV. There the program solves a few k-points and interpolates to the rest, and the search's trials take a coarser mesh. The other methods are such single points on r²SCAN's deciding structures, on 19 k-points, scaled to their own volume of RuAl: PBEsol (510 eV, lengths × 0.9975) and RPBE (510 eV, lengths × 1.0131). Lengths, charges and moments are r²SCAN's. A route is a chain of hops that carries S on without end, at least partly along the named direction, and its migration barrier is its highest point over that defect's lowest form. A guest and its vacancy or extra atom travel together, within about half the cell's width, so routes on which they part are left out. Of the host's atoms only Ru was sent from site to site, so forms and routes with antisites weren't sought, though any that turned up count. They could raise or lower the barrier. Each migration barrier counts from the lowest state in its own cell, so where the interface binds the mover it can have a higher one than the crystal and still carry more.", "known_errors": "In random cases without a gap, a second search, twice as hard and on another potential, changed the easiest direction's value by 0.03 eV on average (2% of the mean value), and by over 0.1 eV in 4 of 32, and the other direction's by 0.02 eV on average (1% of the mean value), and by over 0.1 eV in 3 of 32. In tests, mostly of metals' grain boundaries, a new search in a cell of about twice the area changed the easiest direction's value by 0.15 eV on average (8% of the mean value), and by over 0.1 eV in 7 of 12, and the other direction's by 0.13 eV on average (6% of the mean value), and by over 0.1 eV in 3 of 11. One ordered boundary or interface at 0 K isn't a real one, which is more disordered and has many routes. ", "lab_check": "This sort missed its lab check, of activation energies along wires' interfaces. Differences between liners or caps were off by 0.39 eV, or 128% of their measured size. Real liners and caps are often amorphous, and ours are crystals.", "clean_interface": {"method": "r²SCAN", "surface_cells_of_wire_and_partner": [10, 6], "angle_between_their_shortest_lattice_vectors_deg": 0.0, "wire_strain_percent": 0, "partner_principal_strains_percent": [1.1, -1.0], "wire_thickness_A": 13.8, "partner_thickness_A": 10.7, "wire_atoms_in_a_full_layer": 20, "wire_atoms_added_at_the_interface": 12, "wires_outer_layers": [{"atoms": 12, "spacing_from_the_partners_first_layer_A": 1.12}], "pairs_across_the_interface": {"Al-O": {"shortest_A": 1.73, "within_2.24_A": {"pairs_per_nm2": 15.1, "mean_A": 1.89}}, "Al-Si": {"shortest_A": 2.64, "within_2.78_A": {"pairs_per_nm2": 0.8, "mean_A": 2.64}}, "Ru-O": {"shortest_A": 2.17, "within_2.54_A": {"pairs_per_nm2": 1.6, "mean_A": 2.18}}, "Ru-Si": {"shortest_A": 3.04, "within_3.08_A": {"pairs_per_nm2": 0.8, "mean_A": 3.04}}}, "work_of_separation_J_m2": 6.27, "parted_face": "The faces keep the interface's own arrangement or number of atoms, so they aren't both perfect.", "work_of_adhesion_against_a_perfect_face_J_m2": 5.44, "work_of_parting_one_layer_within_the_wire_J_m2": 3.55, "bonds_that_the_partners_bare_face_formed_A": {"O-O": [1.61, 1.61, 1.61, 1.61, 1.61, 1.62]}, "partner": "Every layer of it has distorted, by 0.17 to 1.03 Å.", "doubts": ["Some of these results are doubtful; see the notes after them."], "found_by": "learned potentials' searches over translations and the number of the wire's formula units, with the lowest forms relaxed in r²SCAN. The orientation and termination were chosen, and the interface was kept sharp.", "antisites": "The clean interface already has Ru on sites of the crystal's Al (2.4 to 2.6 Å from the plane). Sites here are named by their atoms in the clean cell. So a guest or vacancy in such an atom's place is really on the other sublattice, and its binding includes that antisite's removal, while the other element in its place restores the crystal's order.", "notes_on_the_results": {"doubts": ["It has an electronic state 0.10 eV a cell below the one in which it was relaxed."]}}, "doubts": ["Some of these results are doubtful; see the notes after them."], "in_the_perfect_crystal": [{"defect": "S in place of Ru, with one Ru vacancy", "searched": {"PET-MAD": {"starts": 22, "forms": 6, "paths": 66}, "r²SCAN": {"forms": 5, "paths": 2, "further_tops_looked_at": 7}}, "forms": [{"form": "A", "S": {"neighbours_A": {"Ru": [2.27, 2.31, 2.39, 2.4, 2.42, 2.43]}, "next_atom_beyond_those_A": 2.86, "Voronoi_volume_A3": 13.4, "from_the_nearest_Ru_site_A": 2.28, "Bader_charge_e": -0.65}, "antisites": ["Al on Ru, 3.0 Å from the empty site", "S on Al, 2.6 Å from the empty site"], "element_of_the_empty_site": "Ru", "emptiest_Ru_site_before_it_was_emptied": {"neighbours_A": {"Al": [2.58, 2.58, 2.58, 2.58, 2.58, 2.58, 2.58, 2.58], "Ru": [2.98, 2.98, 2.98, 2.98, 2.98, 2.98]}, "next_atom_beyond_those_A": 4.22, "Voronoi_volume_A3": 13.3}, "nearest_atom_to_that_site_now_A": 2.59, "S_to_that_A": 2.82, "host_atoms_well_off_their_sites": 1, "over_the_lowest_form_eV": {"r²SCAN": 0.0}}, {"form": "B", "S": {"neighbours_A": {"Ru": [2.28, 2.34, 2.34, 2.36, 2.48, 2.48]}, "next_atom_beyond_those_A": 2.82, "Voronoi_volume_A3": 13.2, "from_the_nearest_Ru_site_A": 2.34, "Bader_charge_e": -0.67}, "antisites": ["Al on Ru, 4.2 Å from the empty site", "S on Al, 2.6 Å from the empty site"], "element_of_the_empty_site": "Ru", "emptiest_Ru_site_before_it_was_emptied": {"neighbours_A": {"Al": [2.58, 2.58, 2.58, 2.58, 2.58, 2.58, 2.58, 2.58], "Ru": [2.98, 2.98, 2.98, 2.98, 2.98, 2.98]}, "next_atom_beyond_those_A": 4.22, "Voronoi_volume_A3": 13.3}, "nearest_atom_to_that_site_now_A": 0.03, "S_to_that_A": 2.84, "host_atoms_well_off_their_sites": 1, "over_the_lowest_form_eV": {"r²SCAN": 0.24}}, {"form": "C", "S": {"neighbours_A": {"Al": [2.32, 2.59, 2.59, 2.69, 2.86, 2.94, 2.95], "Ru": [2.51, 2.58, 2.59]}, "next_atom_beyond_those_A": 3.23, "Voronoi_volume_A3": 14.3, "from_the_nearest_Ru_site_A": 0.59, "Bader_charge_e": -1.22}, "emptiest_Ru_site_before_it_was_emptied": {"neighbours_A": {"Al": [2.58, 2.58, 2.58, 2.58, 2.58, 2.58, 2.58, 2.58], "Ru": [2.98, 2.98, 2.98, 2.98, 2.98, 2.98]}, "next_atom_beyond_those_A": 4.22, "Voronoi_volume_A3": 13.3}, "nearest_atom_to_that_site_now_A": 2.47, "S_to_that_A": 4.32, "over_the_lowest_form_eV": {"r²SCAN": 0.98}}], "main_hops": [{"hop": 1, "between_forms": ["B", "C"], "atoms_that_move_A": [["S", 2.98], ["Al", 2.57]], "S_at_the_top": {"neighbours_A": {"Ru": [2.31, 2.43, 2.43], "Al": [2.35, 2.57, 2.58, 2.68]}, "next_atom_beyond_those_A": 3.14, "Voronoi_volume_A3": 14.7, "Bader_charge_e": -1.11}, "top_over_its_two_ends_eV": {"r²SCAN": [1.44, 0.71]}, "top_over_the_lowest_form_eV": {"r²SCAN": 1.68}}, {"hop": 2, "between_forms": ["A", "A"], "atoms_that_move_A": [["Al", 3.36]], "Al_at_the_top": {"neighbours_A": {"S": [2.31], "Al": [2.47, 2.47, 2.65], "Ru": [2.89, 2.9, 2.9, 2.9]}, "next_atom_beyond_those_A": 3.53, "Voronoi_volume_A3": 18.1, "Bader_charge_e": 0.52}, "top_over_its_two_ends_eV": {"r²SCAN": [2.18, 2.18]}, "top_over_the_lowest_form_eV": {"r²SCAN": 2.18}}], "lowest_route_in_any_direction": {"hops_in_a_repeat": 9, "repeat_A": 2.99, "highest_hop": 2, "migration_barrier_eV": {"r²SCAN": 2.18, "PBEsol": 2.06, "RPBE": 1.96}}}], "at_the_interface": [{"defect": "S in place of Ru, with one Ru vacancy", "searched": {"PET-MAD": {"starts": 210, "forms": 297, "paths": 327}, "r²SCAN": {"forms": 57, "paths": 21, "further_tops_looked_at": 4}}, "forms": [{"form": "A", "S": {"height_A": -0.99, "neighbours_A": {"Ru": [2.25, 2.38, 2.45], "Al": [2.54]}, "next_atom_beyond_those_A": 2.84, "Voronoi_volume_A3": 18.2, "from_the_nearest_Ru_site_A": 0.61, "Bader_charge_e": -0.78, "moment_muB": 0.0}, "emptiest_Ru_site_before_it_was_emptied": {"height_A": -0.78, "neighbours_A": {"O": [2.19], "Ru": [2.45, 2.63, 2.88], "Al": [2.49, 2.5, 2.59, 2.71, 2.84]}, "next_atom_beyond_those_A": 3.17, "Voronoi_volume_A3": 14.9}, "nearest_atom_to_that_site_now_A": 1.71, "S_to_that_A": 4.63, "host_atoms_well_off_their_sites": 2, "over_the_lowest_form_eV": {"r²SCAN": 0.0}}, {"form": "B", "S": {"height_A": -0.99, "neighbours_A": {"Ru": [2.25, 2.38, 2.45], "Al": [2.53]}, "next_atom_beyond_those_A": 2.85, "Voronoi_volume_A3": 17.9, "from_the_nearest_Ru_site_A": 0.61, "Bader_charge_e": -0.78, "moment_muB": 0.0}, "emptiest_Ru_site_before_it_was_emptied": {"height_A": -0.78, "neighbours_A": {"O": [2.19], "Ru": [2.45, 2.63, 2.88], "Al": [2.49, 2.5, 2.59, 2.71, 2.84]}, "next_atom_beyond_those_A": 3.17, "Voronoi_volume_A3": 14.9}, "nearest_atom_to_that_site_now_A": 1.67, "S_to_that_A": 4.63, "host_atoms_well_off_their_sites": 1, "over_the_lowest_form_eV": {"r²SCAN": 0.04}}, {"form": "C", "S": {"height_A": -0.99, "neighbours_A": {"Ru": [2.24, 2.38, 2.45], "Al": [2.55]}, "next_atom_beyond_those_A": 2.84, "Voronoi_volume_A3": 18.2, "from_the_nearest_Ru_site_A": 0.62, "Bader_charge_e": -0.78, "moment_muB": 0.0}, "emptiest_Ru_site_before_it_was_emptied": {"height_A": -0.78, "neighbours_A": {"O": [2.19], "Ru": [2.45, 2.63, 2.88], "Al": [2.49, 2.5, 2.59, 2.71, 2.84]}, "next_atom_beyond_those_A": 3.17, "Voronoi_volume_A3": 14.9}, "nearest_atom_to_that_site_now_A": 1.71, "S_to_that_A": 4.63, "host_atoms_well_off_their_sites": 1, "over_the_lowest_form_eV": {"r²SCAN": 0.06}}, {"form": "D", "S": {"height_A": -2.76, "neighbours_A": {"Ru": [2.29, 2.33, 2.36, 2.45, 2.46, 2.58]}, "next_atom_beyond_those_A": 2.9, "Voronoi_volume_A3": 14.4, "from_the_nearest_Ru_site_A": 0.31, "Bader_charge_e": -0.62, "moment_muB": 0.01}, "emptiest_Ru_site_before_it_was_emptied": {"height_A": -0.78, "neighbours_A": {"O": [2.19], "Ru": [2.45, 2.63, 2.88], "Al": [2.49, 2.5, 2.59, 2.71, 2.84]}, "next_atom_beyond_those_A": 3.17, "Voronoi_volume_A3": 14.9}, "nearest_atom_to_that_site_now_A": 2.09, "S_to_that_A": 2.53, "host_atoms_well_off_their_sites": 1, "over_the_lowest_form_eV": {"r²SCAN": 1.4}}, {"form": "E", "S": {"height_A": -1.1, "neighbours_A": {"Ru": [2.34, 2.38, 2.45], "Al": [2.35, 2.6]}, "next_atom_beyond_those_A": 2.87, "Voronoi_volume_A3": 17.0, "from_the_nearest_Ru_site_A": 0.44, "Bader_charge_e": -0.98, "moment_muB": -0.0}, "emptiest_Ru_site_before_it_was_emptied": {"height_A": -2.57, "neighbours_A": {"Al": [2.47, 2.58, 2.59, 2.63, 2.65], "Ru": [2.54, 2.56, 2.76, 2.83, 2.88, 2.89, 3.06]}, "next_atom_beyond_those_A": 3.16, "Voronoi_volume_A3": 13.5}, "nearest_atom_to_that_site_now_A": 1.68, "S_to_that_A": 4.17, "over_the_lowest_form_eV": {"r²SCAN": 2.41}}, {"form": "F", "S": {"height_A": -1.03, "neighbours_A": {"Ru": [2.26, 2.39, 2.44], "Al": [2.43, 2.53]}, "next_atom_beyond_those_A": 2.8, "Voronoi_volume_A3": 15.8, "from_the_nearest_Ru_site_A": 0.57, "Bader_charge_e": -1.02, "moment_muB": 0.0}, "emptiest_Ru_site_before_it_was_emptied": {"height_A": -2.64, "neighbours_A": {"Al": [2.44, 2.55, 2.6, 2.65, 2.66], "Ru": [2.48, 2.68, 2.68, 2.82, 2.88, 2.97, 2.98]}, "next_atom_beyond_those_A": 3.09, "Voronoi_volume_A3": 13.3}, "nearest_atom_to_that_site_now_A": 1.75, "S_to_that_A": 3.88, "over_the_lowest_form_eV": {"r²SCAN": 2.8}}, {"form": "G", "S": {"height_A": -1.71, "neighbours_A": {"Al": [2.21, 2.55], "Ru": [2.34, 2.38]}, "next_atom_beyond_those_A": 2.97, "Voronoi_volume_A3": 16.7, "from_the_nearest_Ru_site_A": 1.03, "Bader_charge_e": -1.26, "moment_muB": -0.0}, "emptiest_Ru_site_before_it_was_emptied": {"height_A": -2.65, "neighbours_A": {"Al": [2.53, 2.53, 2.56, 2.58, 2.58, 2.6, 2.71], "Ru": [2.62, 2.83, 2.92, 2.95, 2.98]}, "next_atom_beyond_those_A": 3.37, "Voronoi_volume_A3": 13.7}, "nearest_atom_to_that_site_now_A": 2.49, "S_to_that_A": 6.67, "over_the_lowest_form_eV": {"r²SCAN": 5.52}}, {"form": "H", "S": {"height_A": -0.88, "neighbours_A": {"Al": [2.3, 2.32], "Ru": [2.38]}, "next_atom_beyond_those_A": 3.03, "Voronoi_volume_A3": 19.0, "from_the_nearest_Ru_site_A": 2.16, "Bader_charge_e": -1.35, "moment_muB": -0.0}, "emptiest_Ru_site_before_it_was_emptied": {"height_A": -2.46, "neighbours_A": {"Al": [2.49, 2.54, 2.55, 2.57, 2.69, 2.69, 2.69], "Ru": [2.62, 2.89, 3.05, 3.1, 3.11]}, "next_atom_beyond_those_A": 3.72, "Voronoi_volume_A3": 14.4}, "nearest_atom_to_that_site_now_A": 2.37, "S_to_that_A": 4.71, "host_atoms_well_off_their_sites": 1, "over_the_lowest_form_eV": {"r²SCAN": 5.6}}, {"form": "I", "S": {"height_A": -0.98, "neighbours_A": {"Ru": [2.39], "Al": [2.4, 2.46, 2.69, 2.73, 2.9], "O": [2.93]}, "next_atom_beyond_those_A": 3.08, "Voronoi_volume_A3": 18.8, "from_the_nearest_Ru_site_A": 2.04, "Bader_charge_e": -1.43, "moment_muB": 0.0}, "emptiest_Ru_site_before_it_was_emptied": {"height_A": -2.46, "neighbours_A": {"Al": [2.49, 2.54, 2.55, 2.57, 2.69, 2.69, 2.69], "Ru": [2.62, 2.89, 3.05, 3.1, 3.11]}, "next_atom_beyond_those_A": 3.72, "Voronoi_volume_A3": 14.4}, "nearest_atom_to_that_site_now_A": 2.46, "S_to_that_A": 4.98, "host_atoms_well_off_their_sites": 2, "over_the_lowest_form_eV": {"r²SCAN": 5.88}}, {"form": "J", "S": {"height_A": -1.64, "neighbours_A": {"Al": [2.21, 2.39, 2.45]}, "next_atom_beyond_those_A": 2.97, "Voronoi_volume_A3": 18.9, "from_the_nearest_Ru_site_A": 1.25, "moment_muB": -0.0}, "emptiest_Ru_site_before_it_was_emptied": {"height_A": -2.48, "neighbours_A": {"Al": [2.46, 2.47, 2.55, 2.56, 2.57, 2.59, 2.67, 2.72], "Ru": [2.83, 3.07, 3.1, 3.12]}, "next_atom_beyond_those_A": 3.71, "Voronoi_volume_A3": 13.8}, "nearest_atom_to_that_site_now_A": 2.31, "S_to_that_A": 2.31, "host_atoms_well_off_their_sites": 2, "over_the_lowest_form_eV": {"r²SCAN": 6.01}}], "main_hops": [{"hop": 1, "between_forms": ["E", "D"], "atoms_that_move_A": [["Ru", 2.44], ["S", 2.35], ["Al", 1.05]], "S_at_the_top": {"height_A": -1.42, "neighbours_A": {"Ru": [2.25, 2.28, 2.35], "Al": [2.42, 2.46]}, "next_atom_beyond_those_A": 2.91, "Voronoi_volume_A3": 16.3, "Bader_charge_e": -0.97, "moment_muB": 0.0}, "top_over_its_two_ends_eV": {"r²SCAN": [0.91, 1.91]}, "top_over_the_lowest_form_eV": {"r²SCAN": 3.31}}, {"hop": 2, "between_forms": ["one that isn't listed", "one that isn't listed"], "atoms_that_move_A": [["Ru", 2.91]], "Ru_at_the_top": {"height_A": -1.37, "neighbours_A": {"O": [2.2], "Al": [2.29, 2.43, 2.61], "Ru": [2.35]}, "next_atom_beyond_those_A": 2.89, "Voronoi_volume_A3": 16.5, "Bader_charge_e": -1.01, "moment_muB": 0.2}, "top_over_the_lowest_form_eV": {"r²SCAN": 3.54}}, {"hop": 3, "between_forms": ["A", "F"], "atoms_that_move_A": [["Ru", 2.92], ["Al", 0.95], ["O", 0.93]], "Ru_at_the_top": {"height_A": -1.49, "neighbours_A": {"Al": [2.26, 2.45, 2.52, 2.55], "Ru": [2.37]}, "next_atom_beyond_those_A": 2.94, "Voronoi_volume_A3": 16.4, "Bader_charge_e": -1.72, "moment_muB": 0.22}, "top_over_its_two_ends_eV": {"r²SCAN": [3.63, 0.84]}, "top_over_the_lowest_form_eV": {"r²SCAN": 3.63}}, {"hop": 4, "between_forms": ["G", "J"], "atoms_that_move_A": [["Ru", 2.6], ["S", 1.64], ["Al", 1.64], ["O", 0.91]], "S_at_the_top": {"height_A": -1.57, "neighbours_A": {"Al": [2.25, 2.42, 2.48, 2.6]}, "next_atom_beyond_those_A": 2.94, "Voronoi_volume_A3": 17.4, "moment_muB": -0.0}, "top_over_its_two_ends_eV": {"r²SCAN": [1.33, 0.83]}, "top_over_the_lowest_form_eV": {"r²SCAN": 6.84}}, {"hop": 5, "between_forms": ["H", "I"], "atoms_that_move_A": [["Ru", 2.88]], "Ru_at_the_top": {"height_A": -2.69, "neighbours_A": {"Al": [2.32, 2.37, 2.52, 2.54], "S": [2.36]}, "next_atom_beyond_those_A": 3.12, "Voronoi_volume_A3": 16.8, "Bader_charge_e": -1.69, "moment_muB": 0.47}, "top": "A saddle that converged only to 0.23 eV/Å.", "top_over_its_two_ends_eV": {"r²SCAN": [2.72, 2.44]}, "top_over_the_lowest_form_eV": {"r²SCAN": 8.32}}], "lowest_route_along_[001]": {"hops_in_a_repeat": 30, "repeat_A": {"[001]": 14.91, "[1-10]": 8.44}, "highest_hop": 5, "migration_barrier_eV": {"r²SCAN": 8.32, "PBEsol": 8.46, "RPBE": 7.95}}, "lowest_route_along_[1-10]": {"hops_in_a_repeat": 12, "repeat_A": {"[001]": 0.0, "[1-10]": 8.44}, "highest_hop": 3, "migration_barrier_eV": {"r²SCAN": 3.63, "PBEsol": 3.84, "RPBE": 3.4}}}], "result": {"in the perfect crystal": {"migration_barrier_eV": {"r²SCAN": 2.18, "PBEsol": 2.06, "RPBE": 1.96}}, "along [001]": {"migration_barrier_eV": {"r²SCAN": 8.32, "PBEsol": 8.46, "RPBE": 7.95}}, "along [1-10]": {"migration_barrier_eV": {"r²SCAN": 3.63, "PBEsol": 3.84, "RPBE": 3.4}}, "segregation_energy_eV_negative_if_bound": {"r²SCAN": -6.02, "PBEsol": -5.99, "RPBE": -6.02}, "easiest_top_over_the_lowest_state_in_the_perfect_crystal_eV": {"r²SCAN": -2.39, "PBEsol": -2.15, "RPBE": -2.62}, "easiest_direction_less_the_perfect_crystal_eV": {"r²SCAN": 1.45, "PBEsol": 1.78, "RPBE": 1.44}, "agreement": "The methods agree on the sign. In r²SCAN, PBEsol and RPBE the migration barrier is higher along the interface. They span 0.34 eV, or 19% of the largest.", "with_the_segregation_energy_counted": {"about": "That difference plus the segregation energy is the change in the activation energy of the flux that this defect carries, while it's dilute and in equilibrium with the perfect crystal. A strongly bound one soon fills its sites, and then gains less. Another defect may carry more.", "easiest_direction_less_the_perfect_crystal_eV": {"r²SCAN": -4.57, "PBEsol": -4.21, "RPBE": -4.57}, "agreement": "The methods agree on the sign. In r²SCAN, PBEsol and RPBE that flux has a lower activation energy along the interface. They span 0.36 eV, or 8% of the largest."}, "log10_rates": {"about": "The common logarithm of (kT/h) exp(−E/kT), per second, with that migration barrier as E. The prefactor is assumed, and entropies and correlation are left out, so it may be off by a few powers of ten. It's for a defect that is already there.", "at_100_C": {"easiest direction": {"r²SCAN": -36.1, "PBEsol": -39.0, "RPBE": -33.0, "spread": 6.0}, "perfect crystal": {"r²SCAN": -16.6, "PBEsol": -14.9, "RPBE": -13.6, "spread": 3.0}}, "at_400_C": {"easiest direction": {"r²SCAN": -14.0, "PBEsol": -15.6, "RPBE": -12.3, "spread": 3.3}, "perfect crystal": {"r²SCAN": -3.2, "PBEsol": -2.3, "RPBE": -1.5, "spread": 1.7}}}}, "structures": {"of": "S in place of Ru, with one Ru vacancy, at the interface, relaxed in r²SCAN", "cell_A": [[0.0, 8.4365, 0.0], [-14.9137, 0.0, 0.0], [-0.4803, -0.4658, 24.4985]], "interface_at_z_A": 12.25, "symbols": "Al Al Al Al Al Al Al Al Al Al Si Si Si Si Si Si O O O O O O O O O O O O Ru Ru Ru Ru Ru Ru Ru Ru Ru Ru Al Al Al Al Al Al Al Al Al Al Al Al Al Al Al Al Al Al Al Al Al Al Al Al Al Al Al Al Al Al Al Al Al Al Al Al Al Al Al Al Al Al Al Al Al Al Al Al Al Al O O O O O O O O O O O O Si Si Si Si Si Si O O O O O O O O O O O O Si Si Si Si Si Si O O O O O O O O O O O O Si Si Si Si Si Si O O O O O O O O O O O O Si Si Si Si Si Si O O O O O O O O O O O O Al Al Al Al Al Al Ru Ru Ru Ru Ru Ru Ru Ru Ru Ru Ru Ru Ru Ru Ru Ru Ru Ru Ru Ru Ru Ru Ru Ru Ru Ru Ru Ru Ru Ru Ru Ru Ru Ru Ru Ru Ru Ru Ru Ru Ru Ru Ru Ru Ru Ru Ru Ru Ru Ru Ru Ru Ru Ru S", "lowest_form_A": [[3.82, -7.45, 23.64], [3.66, -2.78, 23.63], [6.61, -6.88, 23.72], [6.68, -3.21, 23.64], [9.74, -7.26, 23.38], [9.58, -2.79, 23.76], [12.68, -7.21, 23.81], [12.56, -3.02, 23.34], [0.52, -7.18, 23.4], [0.78, -3.08, 23.68], [0.29, -2.57, 21.15], [5.18, -2.75, 21.06], [10.23, -2.83, 21.06], [2.67, -6.99, 21.08], [7.71, -7.05, 21.05], [12.63, -6.87, 21.21], [1.59, -2.43, 22.08], [6.38, -2.33, 22.07], [11.56, -2.48, 21.91], [3.97, -6.7, 22.0], [8.97, -6.5, 21.9], [13.91, -6.81, 22.22], [4.13, -3.53, 22.04], [9.16, -3.43, 22.13], [14.15, -3.05, 22.34], [6.81, -7.83, 22.19], [11.47, -7.27, 22.32], [1.57, -7.72, 22.04], [2.06, -0.82, 23.58], [2.19, -5.2, 23.88], [5.43, -0.89, 23.56], [4.87, -5.05, 23.5], [8.08, -0.75, 23.67], [8.36, -5.07, 23.51], [11.22, -0.86, 23.61], [11.17, -5.09, 23.8], [14.09, -0.95, 23.8], [14.11, -5.05, 23.71], [4.28, -4.56, 1.31], [4.17, -0.39, 1.16], [7.15, -4.59, 1.16], [7.14, -0.37, 1.25], [10.08, -4.57, 1.24], [10.16, -0.38, 1.2], [13.18, -4.61, 1.29], [13.06, -0.33, 1.28], [1.1, -4.54, 1.32], [1.27, -0.37, 1.26], [4.2, -2.5, 3.32], [4.16, -6.7, 3.32], [7.13, -2.47, 3.31], [7.19, -6.71, 3.29], [10.17, -2.48, 3.27], [10.12, -6.69, 3.3], [13.13, -2.48, 3.32], [13.14, -6.7, 3.31], [1.2, -2.48, 3.32], [1.23, -6.71, 3.34], [4.24, -0.39, 5.4], [4.12, -4.62, 5.4], [7.15, -0.37, 5.4], [7.25, -4.58, 5.35], [10.16, -0.35, 5.43], [10.15, -4.58, 5.36], [13.15, -0.36, 5.38], [13.12, -4.58, 5.45], [1.16, -0.39, 5.39], [1.23, -4.6, 5.46], [4.13, -6.71, 7.56], [4.22, -2.52, 7.6], [7.23, -6.72, 7.52], [7.19, -2.41, 7.5], [10.18, -6.66, 7.54], [10.16, -2.42, 7.51], [13.12, -6.65, 7.51], [13.14, -2.46, 7.55], [1.23, -6.67, 7.62], [1.17, -2.53, 7.57], [4.62, -7.06, 11.83], [4.2, -1.58, 11.6], [7.16, -5.86, 11.51], [10.13, -1.75, 11.51], [10.16, -4.54, 9.67], [10.21, -0.2, 9.41], [13.09, -4.45, 9.46], [13.14, -0.35, 9.69], [1.03, -4.54, 9.71], [7.3, -0.26, 9.71], [0.96, -3.49, 13.0], [7.3, -4.31, 12.63], [12.59, -4.45, 12.66], [4.68, -8.58, 12.83], [9.87, -8.71, 12.62], [0.41, -0.4, 12.79], [2.92, -1.77, 12.95], [7.8, -1.74, 13.22], [13.04, -1.75, 13.12], [5.73, -6.12, 12.95], [10.38, -5.92, 13.1], [0.01, -5.99, 13.0], [3.65, -0.73, 13.98], [8.8, -0.67, 13.83], [14.06, -0.76, 13.83], [6.34, -4.88, 13.83], [11.38, -4.87, 13.74], [0.77, -4.79, 13.89], [-0.11, -4.22, 15.13], [5.28, -3.81, 14.4], [10.6, -3.55, 14.27], [2.65, -8.07, 14.55], [8.02, -7.79, 14.36], [13.24, -7.88, 14.34], [4.54, -1.41, 15.13], [9.7, -1.24, 15.06], [-0.17, -1.46, 15.11], [7.25, -5.4, 15.05], [12.15, -5.54, 14.99], [2.06, -5.55, 14.61], [0.2, -2.82, 15.88], [5.2, -2.79, 15.68], [10.31, -2.64, 15.59], [2.56, -6.78, 15.54], [7.74, -6.84, 15.63], [12.72, -6.92, 15.56], [1.77, -2.7, 16.25], [6.68, -2.57, 16.28], [11.71, -2.41, 16.38], [4.04, -6.58, 16.18], [9.09, -6.66, 16.49], [13.95, -6.56, 16.51], [4.24, -3.36, 16.84], [9.22, -3.3, 16.59], [14.23, -2.89, 17.22], [6.54, -7.41, 16.55], [11.57, -7.61, 16.46], [1.55, -7.16, 16.74], [2.78, -3.04, 17.46], [7.8, -3.06, 17.35], [12.68, -2.83, 17.61], [5.12, -7.1, 17.28], [10.28, -7.28, 17.38], [0.15, -7.05, 17.54], [2.27, -4.36, 18.24], [7.37, -4.44, 18.07], [12.27, -4.3, 18.13], [4.7, -8.49, 17.99], [9.84, -8.68, 18.04], [14.6, -8.47, 18.17], [2.82, -1.8, 18.5], [7.92, -1.92, 18.49], [12.62, -1.74, 18.8], [5.27, -5.95, 18.4], [10.6, -6.23, 18.57], [0.27, -5.98, 18.74], [3.79, -0.7, 19.17], [8.87, -0.82, 19.19], [13.68, -0.64, 19.34], [6.3, -4.98, 19.17], [11.37, -4.99, 19.25], [1.26, -4.9, 19.39], [0.4, -3.69, 20.01], [5.55, -3.72, 19.82], [10.36, -3.9, 19.85], [2.92, -7.93, 19.8], [8.0, -8.06, 19.82], [12.77, -7.96, 20.05], [4.63, -1.39, 20.36], [9.72, -1.46, 20.39], [-0.24, -1.22, 20.47], [7.0, -5.78, 20.37], [12.29, -5.47, 20.5], [2.11, -5.57, 20.57], [13.43, -5.83, 11.75], [10.09, -6.96, 11.72], [0.84, -7.27, 11.86], [12.95, -2.76, 11.72], [7.34, -2.65, 11.76], [1.25, -2.08, 11.97], [2.67, -6.62, 1.06], [2.7, -2.51, 1.18], [5.65, -6.71, 1.18], [5.67, -2.48, 1.14], [8.68, -6.72, 1.1], [8.62, -2.47, 1.18], [11.58, -6.67, 1.19], [11.68, -2.52, 1.11], [14.68, -6.73, 1.2], [14.57, -2.42, 1.15], [2.68, -4.6, 3.33], [2.72, -0.38, 3.31], [5.7, -4.61, 3.33], [5.66, -0.37, 3.3], [8.65, -4.58, 3.27], [8.67, -0.38, 3.31], [11.64, -4.6, 3.31], [11.62, -0.36, 3.31], [14.62, -4.59, 3.38], [14.63, -0.38, 3.3], [2.7, -2.48, 5.47], [2.68, -6.76, 5.49], [5.68, -2.52, 5.47], [5.68, -6.69, 5.46], [8.68, -2.46, 5.4], [8.67, -6.69, 5.41], [11.64, -2.46, 5.41], [11.64, -6.68, 5.41], [14.62, -2.48, 5.45], [14.64, -6.7, 5.46], [2.68, -0.48, 7.52], [2.74, -4.61, 7.7], [5.65, -0.38, 7.64], [5.74, -4.63, 7.4], [8.65, -0.33, 7.51], [8.67, -4.55, 7.53], [11.72, -0.34, 7.49], [11.58, -4.55, 7.51], [14.66, -0.35, 7.59], [14.65, -4.59, 7.55], [2.68, -6.5, 10.26], [2.66, -2.48, 9.74], [5.69, -6.68, 9.62], [5.71, -2.25, 9.85], [8.66, -6.58, 9.72], [7.05, -4.38, 9.49], [11.74, -6.62, 9.79], [11.6, -2.38, 9.72], [14.55, -6.66, 9.73], [14.64, -2.39, 9.78], [8.67, -2.39, 9.66], [3.95, -0.14, 9.59], [1.35, -0.24, 9.62], [4.53, -4.47, 9.59], [3.03, -4.37, 11.26]], "top_of_the_easiest_route_A": [[3.82, -7.45, 23.64], [3.66, -2.78, 23.63], [6.61, -6.88, 23.72], [6.68, -3.21, 23.64], [9.74, -7.26, 23.38], [9.58, -2.79, 23.76], [12.68, -7.21, 23.81], [12.56, -3.02, 23.34], [0.52, -7.18, 23.4], [0.78, -3.08, 23.68], [0.29, -2.57, 21.15], [5.18, -2.75, 21.06], [10.23, -2.83, 21.06], [2.67, -6.99, 21.08], [7.71, -7.05, 21.05], [12.63, -6.87, 21.21], [1.59, -2.43, 22.08], [6.38, -2.33, 22.07], [11.56, -2.48, 21.91], [3.97, -6.7, 22.0], [8.97, -6.5, 21.9], [13.91, -6.81, 22.22], [4.13, -3.53, 22.04], [9.16, -3.43, 22.13], [14.15, -3.05, 22.34], [6.81, -7.83, 22.19], [11.47, -7.27, 22.32], [1.57, -7.72, 22.04], [2.06, -0.82, 23.58], [2.19, -5.2, 23.88], [5.43, -0.89, 23.56], [4.87, -5.05, 23.5], [8.08, -0.75, 23.67], [8.36, -5.07, 23.51], [11.22, -0.86, 23.61], [11.17, -5.09, 23.8], [14.09, -0.95, 23.8], [14.11, -5.05, 23.71], [4.28, -4.56, 1.31], [4.18, -0.39, 1.16], [7.15, -4.59, 1.16], [7.14, -0.37, 1.25], [10.08, -4.57, 1.24], [10.16, -0.38, 1.19], [13.19, -4.62, 1.29], [13.06, -0.33, 1.26], [1.11, -4.54, 1.32], [1.28, -0.38, 1.26], [4.21, -2.49, 3.31], [4.17, -6.7, 3.32], [7.14, -2.47, 3.3], [7.2, -6.71, 3.29], [10.18, -2.49, 3.26], [10.12, -6.7, 3.3], [13.15, -2.48, 3.3], [13.15, -6.71, 3.29], [1.21, -2.48, 3.31], [1.24, -6.71, 3.32], [4.26, -0.38, 5.42], [4.17, -4.61, 5.44], [7.14, -0.37, 5.42], [7.21, -4.58, 5.4], [10.19, -0.37, 5.38], [10.18, -4.58, 5.34], [13.16, -0.37, 5.35], [13.14, -4.6, 5.43], [1.17, -0.4, 5.37], [1.28, -4.61, 5.49], [4.2, -6.73, 7.49], [4.23, -2.5, 7.52], [7.2, -6.73, 7.54], [7.2, -2.47, 7.48], [10.21, -6.7, 7.53], [10.22, -2.45, 7.42], [13.14, -6.66, 7.47], [13.15, -2.48, 7.55], [1.23, -6.66, 7.6], [1.18, -2.53, 7.52], [4.29, -6.81, 12.13], [4.17, -1.67, 11.4], [6.81, -6.16, 11.38], [10.06, -1.67, 11.58], [10.22, -4.67, 9.65], [10.28, -0.25, 9.39], [13.1, -4.44, 9.45], [13.13, -0.39, 9.67], [1.0, -4.5, 9.71], [7.56, -0.58, 9.5], [1.23, -3.62, 12.94], [6.85, -3.51, 13.08], [12.6, -4.39, 12.64], [4.43, -7.95, 13.44], [10.22, -8.46, 12.67], [0.4, -0.45, 12.84], [3.03, -1.63, 12.83], [8.59, -1.74, 12.75], [13.01, -1.73, 13.14], [5.71, -5.79, 12.84], [10.31, -5.73, 13.01], [-0.09, -6.0, 12.97], [3.59, -0.7, 14.09], [9.1, -0.56, 13.77], [14.05, -0.8, 13.88], [6.26, -4.7, 13.92], [11.38, -4.8, 13.72], [0.84, -4.89, 13.83], [-0.02, -4.27, 15.06], [5.06, -4.17, 14.86], [10.66, -3.48, 14.32], [2.4, -8.44, 14.93], [8.01, -7.92, 14.26], [13.3, -7.91, 14.44], [4.56, -1.58, 15.04], [9.81, -1.17, 15.08], [-0.18, -1.56, 15.12], [7.38, -5.44, 14.84], [12.13, -5.58, 14.91], [2.03, -5.82, 14.5], [0.24, -2.9, 15.88], [5.14, -2.86, 15.82], [10.36, -2.59, 15.63], [2.46, -6.96, 15.6], [7.71, -6.88, 15.5], [12.7, -6.92, 15.58], [1.8, -2.77, 16.29], [6.68, -2.6, 16.27], [11.75, -2.38, 16.43], [3.94, -6.68, 16.2], [9.03, -6.74, 16.41], [13.86, -6.48, 16.59], [4.26, -3.19, 17.12], [9.24, -3.23, 16.6], [14.25, -3.01, 17.21], [6.47, -7.4, 16.4], [11.53, -7.6, 16.45], [1.46, -7.05, 16.85], [2.73, -3.01, 17.58], [7.8, -3.05, 17.35], [12.71, -2.89, 17.63], [5.1, -7.14, 17.23], [10.22, -7.29, 17.35], [0.06, -7.01, 17.61], [2.23, -4.35, 18.32], [7.39, -4.44, 18.07], [12.23, -4.34, 18.1], [4.71, -8.53, 17.99], [9.83, -8.69, 18.04], [14.52, -8.46, 18.16], [2.68, -1.73, 18.58], [7.89, -1.91, 18.5], [12.67, -1.82, 18.85], [5.3, -5.97, 18.34], [10.51, -6.23, 18.54], [0.19, -6.0, 18.86], [3.77, -0.68, 19.17], [8.86, -0.83, 19.19], [13.67, -0.67, 19.38], [6.3, -4.99, 19.15], [11.32, -5.02, 19.24], [1.22, -4.91, 19.44], [0.34, -3.7, 20.02], [5.55, -3.74, 19.83], [10.34, -3.9, 19.85], [2.95, -7.88, 19.78], [8.01, -8.06, 19.82], [12.74, -8.0, 20.08], [4.61, -1.4, 20.35], [9.72, -1.46, 20.39], [-0.21, -1.2, 20.49], [6.98, -5.79, 20.36], [12.26, -5.5, 20.47], [2.07, -5.56, 20.63], [13.38, -5.79, 11.73], [10.25, -6.89, 11.7], [0.72, -7.33, 11.92], [12.96, -2.73, 11.72], [7.32, -2.62, 11.67], [1.3, -2.14, 11.95], [2.68, -6.62, 1.06], [2.7, -2.52, 1.18], [5.66, -6.71, 1.18], [5.68, -2.48, 1.14], [8.68, -6.72, 1.1], [8.62, -2.47, 1.18], [11.58, -6.67, 1.18], [11.68, -2.53, 1.1], [14.68, -6.74, 1.19], [14.58, -2.43, 1.14], [2.7, -4.6, 3.35], [2.73, -0.39, 3.31], [5.7, -4.61, 3.34], [5.67, -0.36, 3.3], [8.64, -4.58, 3.28], [8.67, -0.38, 3.31], [11.66, -4.6, 3.29], [11.63, -0.37, 3.29], [14.64, -4.6, 3.38], [14.64, -0.38, 3.28], [2.72, -2.49, 5.45], [2.7, -6.76, 5.48], [5.69, -2.5, 5.45], [5.71, -6.68, 5.47], [8.68, -2.48, 5.38], [8.67, -6.7, 5.42], [11.68, -2.48, 5.38], [11.66, -6.7, 5.39], [14.64, -2.49, 5.43], [14.66, -6.7, 5.43], [2.65, -0.46, 7.5], [2.8, -4.63, 7.75], [5.66, -0.38, 7.72], [5.74, -4.58, 7.59], [8.71, -0.36, 7.44], [8.73, -4.62, 7.47], [11.75, -0.35, 7.46], [11.62, -4.58, 7.49], [14.65, -0.36, 7.56], [14.66, -4.58, 7.54], [2.43, -6.46, 10.4], [2.7, -2.43, 9.6], [5.82, -8.31, 10.76], [5.72, -2.6, 9.68], [8.65, -6.73, 9.74], [7.33, -4.61, 9.56], [11.77, -6.64, 9.76], [11.56, -2.42, 9.74], [14.52, -6.66, 9.71], [14.67, -2.39, 9.79], [8.81, -2.58, 9.57], [3.76, 0.14, 9.59], [1.26, -0.22, 9.62], [4.86, -5.58, 9.72], [3.36, -4.31, 10.8]]}, "notes_on_the_results": {"doubts": ["For S in place of Ru, with one Ru vacancy, at the interface: in r²SCAN, the cell without the defect is magnetic, which may be an artefact.", "For S in place of Ru, with one Ru vacancy, at the interface: the final single point at its lowest form is magnetic, which lowers it by 0.08 eV in r²SCAN, and it wasn't relaxed in that state.", "For S in place of Ru, with one Ru vacancy, at the interface: the final single point at its highest point along [001] is magnetic, which lowers it by 0.13 eV in r²SCAN, and it wasn't relaxed in that state.", "For S in place of Ru, with one Ru vacancy, at the interface: the final single point at its highest point along [1-10] is magnetic, which lowers it by 0.08 eV in r²SCAN, and it wasn't relaxed in that state.", "For S in place of Ru, with one Ru vacancy, in the perfect crystal: its lowest form has an atom on another element's site, and might come apart. Such forms weren't sought systematically, so other cells may have one that was missed. In r²SCAN, at the relaxations' settings, it lies 0.37 eV under the lowest relaxed form with none, from which its barriers would be that much lower.", "For S in place of Ru, with one Ru vacancy, in the perfect crystal: its route in any direction passes a form with an atom on another element's site, and such routes weren't sought systematically."]}, "run_times": ["search for forms and paths on the learned potential PET-MAD, 2 runs (233 atoms): 85 to 19,993 s each on 16 vCPUs (AMD EPYC, Intel Xeon).", "r²SCAN relaxations of forms, paths and saddles in the DFT code, 70 runs (233 atoms): 194 to 6,529 s each on 16 vCPUs (AMD EPYC, AMD EPYC 9755, Intel Xeon, Intel Xeon 6975P-C, Intel Xeon Platinum 8259CL).", "search for forms and paths on the learned potential PET-MAD, 15 runs (127 to 233 atoms): 4 to 6,309 s each on 8 vCPUs (AMD EPYC, Intel Xeon).", "r²SCAN single point, with a search for lower electronic states, in the DFT code, 19 runs (127 to 432 atoms): 32 to 254 s each on one H100.", "PBEsol stresses of the perfect crystal, for its lattice, in the DFT code (2 atoms): 5 s on 16 vCPUs (AMD EPYC).", "PBEsol single point, with a search for lower electronic states, in the DFT code, 7 runs (127 to 234 atoms): 22 to 36 s each on one H100.", "RPBE stresses of the perfect crystal, for its lattice, in the DFT code (2 atoms): 5 s on 16 vCPUs (AMD EPYC).", "RPBE single point, with a search for lower electronic states, in the DFT code, 7 runs (127 to 234 atoms): 23 to 69 s each on one H100.", "r²SCAN relaxations of forms, paths and saddles in the DFT code, 11 runs (127 atoms): 111 to 3,026 s each on 8 vCPUs (AMD EPYC, Intel Xeon).", "r²SCAN single point, with a search for lower electronic states, in the DFT code, 6 runs (127 to 128 atoms): 241 to 673 s each on 16 vCPUs (AMD EPYC, AMD EPYC 9755, Intel Xeon).", "PBEsol single point, with a search for lower electronic states, in the DFT code (128 atoms): 121 s on 16 vCPUs (AMD EPYC).", "RPBE single point, with a search for lower electronic states, in the DFT code (128 atoms): 146 s on 16 vCPUs (AMD EPYC).", "r²SCAN relaxation (127 atoms): 116 s on 8 vCPUs (AMD EPYC).", "r²SCAN single point, with a search for lower electronic states, in the DFT code (128 atoms): 28 s on one H200.", "r²SCAN relaxation (431 atoms): 17 s on one H100."]}